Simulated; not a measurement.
{"formula": "Cr4GeSe8", "space_group": "F-43m", "property": "shifts of the vibrations at Γ with pressure", "method": {"name": "harmonic modes at Γ, from force constants by displacements in r²SCAN, in cells with 2% less and more volume, with the shape and atoms relaxed, in the same magnetic order", "program": "The DFT code, with our own scripts for the modes and their slopes", "known_error": "In our only test on a metal, Sb, the slope was nearly twice the measured one, while in 14 insulators without moments, half of 62 measured slopes, all under 10 cm⁻¹ per GPa, were met within 0.4."}, "notes": ["A Grüneisen parameter is −d ln ν/d ln V, and a slope is that times the frequency over the bulk modulus, both at zero pressure and 0 K.", "In our tests, two codes' Grüneisen parameters differed by up to 0.15 for lines above 170 cm⁻¹, and mostly by up to 0.4 for those from 90 to 150, and none under 90 was compared. For a line near 90 cm⁻¹ that pressure softens fast, they were −5.9 and −4.4.", "In our tests on 20 non-magnetic metals in r²SCAN, 1.5 times the k-points along each axis changed the highest line's Grüneisen parameter by 3% or less in 18, and by 10 and 14% in the other two.", "The magnetic order lowers the symmetry, and so splits some lines. Their means are given.", "The k-points can move a metal's low modes far: in our tests a denser mesh raised one by half in one metal, and made a large imaginary one real in another.", "The remaining notes are on the crystal's structure and ground state.", "r²SCAN can give a metal moments that are too large, or that the real one lacks, and can choose the wrong order."], "caution": "Some of these results are doubtful; see the notes after them.", "structure": {"cell": {"a": 10.492}, "sites": [["Cr", "16e", 0.383, 0.383, 0.383], ["Ge", "4a", 0, 0, 0], ["Se", "16e", 0.134, 0.134, 0.134], ["Se", "16e", 0.6178, 0.6178, 0.6178]], "relaxed_in": "r²SCAN", "starting_structure": "a calculated one, made by putting other elements into a structure from the Materials Project or the Crystallography Open Database and relaxing it with the learned potential PET-OMat"}, "values": {"highest_mode_slope_cm-1_per_GPa": 5.1, "highest_mode_gruneisen_parameter": 0.94, "least_gruneisen_parameter_of_modes_from_50_cm-1": 0.0, "modes": [{"frequency_cm-1": 92, "symmetry": "T1", "allowed_in": "neither Raman nor infrared", "gruneisen_parameter": 0.6, "slope_cm-1_per_GPa": 1.0, "kinetic_energy_and_motion": "Se 69%, Cr 31%"}, {"frequency_cm-1": 95, "symmetry": "T2", "allowed_in": "Raman and infrared", "gruneisen_parameter": 0.0, "slope_cm-1_per_GPa": 0.0, "kinetic_energy_and_motion": "Se 64%, Ge 22%"}, {"frequency_cm-1": 125, "symmetry": "T2", "allowed_in": "Raman and infrared", "gruneisen_parameter": 1.1, "slope_cm-1_per_GPa": 2.5, "kinetic_energy_and_motion": "Se 82%"}, {"frequency_cm-1": 137, "symmetry": "T1", "allowed_in": "neither Raman nor infrared", "gruneisen_parameter": 1.4, "slope_cm-1_per_GPa": 3.4, "kinetic_energy_and_motion": "Se 99%"}, {"frequency_cm-1": 140, "symmetry": "E", "allowed_in": "Raman", "gruneisen_parameter": 0.8, "slope_cm-1_per_GPa": 2.0, "kinetic_energy_and_motion": "Se 76%, Cr 24%"}, {"frequency_cm-1": 147, "symmetry": "E", "allowed_in": "Raman", "gruneisen_parameter": 0.8, "slope_cm-1_per_GPa": 2.3, "kinetic_energy_and_motion": "Se 94%"}, {"frequency_cm-1": 168, "symmetry": "A1", "allowed_in": "Raman", "gruneisen_parameter": 0.5, "slope_cm-1_per_GPa": 1.6, "kinetic_energy_and_motion": "Se 92%"}, {"frequency_cm-1": 178, "symmetry": "T2", "allowed_in": "Raman and infrared", "gruneisen_parameter": 1.04, "slope_cm-1_per_GPa": 3.5, "kinetic_energy_and_motion": "Se 98%"}, {"frequency_cm-1": 195, "symmetry": "A1", "allowed_in": "Raman", "gruneisen_parameter": 1.64, "slope_cm-1_per_GPa": 5.9, "kinetic_energy_and_motion": "Se 99%"}, {"frequency_cm-1": 230, "symmetry": "T2", "allowed_in": "Raman and infrared", "gruneisen_parameter": 1.82, "slope_cm-1_per_GPa": 7.8, "kinetic_energy_and_motion": "Ge 53%, Se 40%; stretches Ge–Se"}, {"frequency_cm-1": 236, "symmetry": "E", "allowed_in": "Raman", "gruneisen_parameter": 1.19, "slope_cm-1_per_GPa": 5.2, "kinetic_energy_and_motion": "Cr 71%, Se 29%; stretches Cr–Se"}, {"frequency_cm-1": 242, "symmetry": "T1", "allowed_in": "neither Raman nor infrared", "gruneisen_parameter": 0.9, "slope_cm-1_per_GPa": 4.0, "kinetic_energy_and_motion": "Cr 68%, Se 32%; stretches Cr–Se"}, {"frequency_cm-1": 262, "symmetry": "T2", "allowed_in": "Raman and infrared", "gruneisen_parameter": 0.99, "slope_cm-1_per_GPa": 4.8, "kinetic_energy_and_motion": "Cr 67%, Se 27%; stretches Cr–Se"}, {"frequency_cm-1": 287, "symmetry": "T2", "allowed_in": "Raman and infrared", "gruneisen_parameter": 0.79, "slope_cm-1_per_GPa": 4.2, "kinetic_energy_and_motion": "Cr 77%, Se 20%; stretches Cr–Se"}, {"frequency_cm-1": 291, "symmetry": "A1", "allowed_in": "Raman", "gruneisen_parameter": 0.94, "slope_cm-1_per_GPa": 5.1, "kinetic_energy_and_motion": "Cr 91%; stretches Cr–Se"}], "bulk_modulus_GPa": 54}, "ground_state": {"method": "r²SCAN", "program": "dft", "energy_above_hull_meV_per_atom": 14, "magnetic_order": "antiferromagnetic", "kind_of_order_is_decided_in_this_method": false}, "notes_on_the_results": {"notes": ["If it's really a metal, free electrons largely hide the infrared lines.", "A separate calculation of its harmonic spectrum, by frozen waves, found no imaginary mode at its own wavevectors.", "The remaining notes are on the crystal's structure and ground state.", "The magnetic order is undecided, since the lowest states are too close to rank with confidence.", "In its magnetic order, a distortion strains the crystal by up to 0.3%, which is averaged out in the structure that is given.", "The ground state's bands, in r²SCAN, touch or overlap only slightly, and that functional can close a real gap."]}, "run_times": {"this_property": ["r²SCAN relaxation in a fixed cell, 7 runs (26 atoms, 150 k-points, spin-polarised): from 85 s (2 steps) to 3.1 min (4 steps) on 16 vCPUs (AMD EPYC), summing to 16 min.", "r²SCAN finite-difference Γ-point phonons with their ground state, 3 runs (26 atoms, 150 k-points, spin-polarised): 2.1 to 3.0 h each on 16 vCPUs (Intel Xeon), summing to 7.6 h.", "Together these used 125 vCPU-hours."]}}